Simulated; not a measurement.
{"property": "formation energy and charge levels of a defect in a 2D semiconductor or insulator", "host": "monolayer WS₂ (2H)", "formula": "WS2", "defect": "an adatom of Sc", "symbol": "Sc_ad", "series": ["Adatoms on monolayer WS₂, with what is put in changing", "Monolayers with Sc as an adatom, with the host changing"], "method": "Plane-wave PAW DFT in our DFT code, on a free-standing monolayer that repeats only in its plane, with no symmetry and no vibrations. r²SCAN+rVV10 made 105 rough relaxations in a cell of 48 sites at one k-point, from different sites, remade bonds, random moves and net spins, and from the lowest neutral shapes among 120 relaxations in the learned potential PET-MAD and in another. r²SCAN+rVV10 relaxed the lowest few at each charge in the main cell of 108 sites at Γ, and HSE06, which has no dispersion here, relaxed the lowest few of those, and each charge's shape at the next. r²SCAN+rVV10 also tried HSE06's lowest. rev-vdW-DF2 relaxed only r²SCAN+rVV10's lowest, or failing that HSE06's. Each of these three functionals has its own lattice, which is held. Forces were brought under 0.025 eV/Å. The charges from −2 to +2 were tried. The screened hybrid is a single point on HSE06's structure. It is r²SCAN with a share of exact exchange that follows the sheet's calculated screening, from 7% at short range to 100% at long range. Spin–orbit coupling is only in the values that name it, which are single points with any moment along the normal. Each listed charge's lowest state in the main cell was tested by our DFT code's search for lower electronic states. A charged cell is corrected to a lone defect by our own form of the dielectric-slab correction (after Komsa and others, Phys. Rev. X 4, 031044), with r²SCAN+rVV10's static polarisabilities and the far atoms' potentials.", "lab_check_and_known_error": "This kind missed its lab check for levels, sites and ionisation energies, and passed it for the type of doping. The levels were measured by tunnelling in Mo and W dichalcogenides on substrates, while these sheets are free, and are themselves uncertain by 0.1 to 0.35 eV. With spin–orbit shifts added, HSE06's one-electron levels missed 21 measured depths by 0.30 eV on average (14% of the gap, against a mark of 10%), mostly by being shallower, and ordered 87% of clearly different pairs rightly. Its charge transition levels missed 12 by 0.29 eV (15%), the screened hybrid's by 0.27 (14%), and both ordered only 55% rightly. HSE06 had the measured type of doping in 24 of 26 cases, and the site, shape or spin in 10 of 14, some of them measured on thicker crystals, and two hosts' ionisation energies missed by 3% on average. Before doubtful measurements were set aside those were 25 of 29, 10 of 15 and, for three hosts, 6%. No formation energy was checked against a measurement. In r²SCAN+rVV10, and mostly in Mo and W dichalcogenides, a cell about twice as large moved formation energies and levels by 0.02 eV on average (under 1% of the mean energy or gap), though a shallow carrier's can move by 0.2. In that functional VASP repeated 49 formation energies to 0.02 eV on average (0.7% of their mean size), and 99 levels to under 0.01 eV (0.3% of the gap). In 59 cases from across this kind, a search with three times the starts found an HSE06 state that was over 0.1 eV lower (4% of a typical gap) at 10 of 195 charges, by up to 0.85 eV, though at none in a Mo or W dichalcogenide.", "definitions": "A defect counts as named while its guests stay near their sites and no other atom leaves its own by most of a bond. Other defects of the same atoms, such as swaps, weren't searched in full. Charge transition levels are thermodynamic, between the lowest shapes and spins found at each charge, and include the weakly screened energy of charging a sheet in vacuum. Of the band gaps, only the screened hybrid's and G₀W₀'s have that energy too, so a level just beyond another method's edge (a negative depth) can be inside a free sheet's gap. The screened hybrid's depths can be a few tenths of an eV too large, as its gap is mostly wider than G₀W₀'s and lacks spin–orbit coupling. A substrate or a dielectric would narrow the gap, and make donors and acceptors shallower. A carrier spreads over the cell if its mean weight on the outer half of the atoms is over 60% of that on all. A charge that is only such a carrier isn't counted, and a method that doesn't hold a charge has no value for its levels. A defect that is positive at mid-gap acts as a donor, and one that is negative as an acceptor, while a neutral one may still be a deep trap. There two charges are given where a level lies within 0.1 eV, and a neutral defect's spread carrier counts as given up. The screening length is 2π times the in-plane polarisability. One-electron levels are Kohn–Sham eigenvalues above that method's valence band, aligned by the far atoms with no charge correction. They're among the ten bands on either side of the last filled one, less those that spread over the cell. Without spin or spin–orbit coupling each holds two electrons. HSE06's solid reservoirs have r²SCAN+rVV10's cells, which are scaled to its own minimum unless they hold layers, chains or molecules. In a limit that is rich in one of the host's elements, the monolayer sets the other's, and no further compound is considered. A method in which the monolayer is unstable against its elements has no such limits. Heights count from the bent sheet, and nearest atoms are in Å from the defect's middle, with z along the normal. Moments are Hirshfeld's. A small v is a vacancy.", "notes": ["In r²SCAN+rVV10 the level to the charge -2 lies well inside the conduction band, and isn't listed.", "In the screened hybrid the charge -1 is stable over less than 0.15 eV, which is within the method's error."], "host_values": {"lattice_constants_Å": {"HSE06": [3.159], "r²SCAN+rVV10": [3.17], "rev-vdW-DF2": [3.173]}, "bonds_in_HSE06_Å": {"W–S": [2.4]}, "band_gap_eV": {"HSE06": 2.36, "screened hybrid": 2.93, "r²SCAN+rVV10": 1.97, "rev-vdW-DF2": 1.86, "r²SCAN+rVV10 with spin–orbit coupling": 1.71, "G₀W₀ from r²SCAN, on HSE06's structure": 2.7}, "valence_band_from_the_vacuum_eV": {"HSE06": -6.11, "screened hybrid": -6.43, "r²SCAN+rVV10": -5.95, "rev-vdW-DF2": -5.93, "r²SCAN+rVV10 with spin–orbit coupling": -5.72}, "static_screening_length_in_r²SCAN+rVV10_Å": 37.7, "formation_energy_eV_per_formula_unit": {"HSE06": -2.74, "r²SCAN+rVV10": -2.55, "rev-vdW-DF2": -2.49}}, "formation_energy_when_neutral_eV": {"from hcp Sc": {"HSE06": 2.52, "r²SCAN+rVV10": 2.27, "rev-vdW-DF2": 2.26}}, "energy_released_as_the_free_neutral_atom_joins_the_sheet_eV": {"HSE06": 1.02, "r²SCAN+rVV10": 1.89, "rev-vdW-DF2": 1.86}, "charge_with_the_Fermi_level_at_mid_gap": {"HSE06": "+1", "screened hybrid": "+1", "r²SCAN+rVV10": "+1", "rev-vdW-DF2": "+1"}, "charges_stable_within_the_gap": {"HSE06": [2, 1, 0], "screened hybrid": [2, 1, 0, -1]}, "charge_transition_levels": [{"transition": "(+2/+1)", "from_the_vacuum_eV": {"HSE06": -5.67, "screened hybrid": -5.83, "r²SCAN+rVV10": -5.88, "rev-vdW-DF2": -5.99, "r²SCAN+rVV10 with spin–orbit coupling": -5.88}, "above_the_valence_band_eV": {"HSE06": 0.44, "screened hybrid": 0.6, "r²SCAN+rVV10": 0.07, "rev-vdW-DF2": -0.06, "r²SCAN+rVV10 with spin–orbit coupling": -0.16}, "below_the_conduction_band_eV": {"HSE06": 1.92, "screened hybrid": 2.32, "r²SCAN+rVV10": 1.9, "rev-vdW-DF2": 1.93, "r²SCAN+rVV10 with spin–orbit coupling": 1.87}}, {"transition": "(+1/0)", "from_the_vacuum_eV": {"HSE06": -4.39, "screened hybrid": -4.48, "r²SCAN+rVV10": -4.58, "rev-vdW-DF2": -4.81, "r²SCAN+rVV10 with spin–orbit coupling": -4.6}, "above_the_valence_band_eV": {"HSE06": 1.72, "screened hybrid": 1.96, "r²SCAN+rVV10": 1.38, "rev-vdW-DF2": 1.12, "r²SCAN+rVV10 with spin–orbit coupling": 1.12}, "below_the_conduction_band_eV": {"HSE06": 0.64, "screened hybrid": 0.97, "r²SCAN+rVV10": 0.6, "rev-vdW-DF2": 0.74, "r²SCAN+rVV10 with spin–orbit coupling": 0.59}}, {"transition": "(0/-1)", "from_the_vacuum_eV": {"HSE06": -3.5, "screened hybrid": -3.57, "r²SCAN+rVV10": -3.66, "rev-vdW-DF2": -3.93, "r²SCAN+rVV10 with spin–orbit coupling": -3.68}, "above_the_valence_band_eV": {"HSE06": 2.61, "screened hybrid": 2.86, "r²SCAN+rVV10": 2.3, "rev-vdW-DF2": 2.0, "r²SCAN+rVV10 with spin–orbit coupling": 2.05}, "below_the_conduction_band_eV": {"HSE06": -0.25, "screened hybrid": 0.07, "r²SCAN+rVV10": -0.32, "rev-vdW-DF2": -0.14, "r²SCAN+rVV10 with spin–orbit coupling": -0.34}}], "agreement_of_the_methods": "HSE06, r²SCAN+rVV10 and rev-vdW-DF2 agree on the sign of the formation energy from the elements, and span 0.26 eV, or 10% of the largest. HSE06, screened hybrid, r²SCAN+rVV10 and rev-vdW-DF2 agree on its charge at mid-gap. From the vacuum, the 4 functionals' (+2/+1) levels span 0.32 eV, or 14% of HSE06's gap. From the vacuum, the 4 functionals' (+1/0) levels span 0.42 eV, or 18% of HSE06's gap. From the vacuum, the 4 functionals' (0/-1) levels span 0.43 eV, or 18% of HSE06's gap.", "states": [{"charge": 2, "method": "HSE06", "net_spin_μB": 1, "structure": "One Sc lies 1.70 Å beyond the sheet's outer plane of atoms, in line with a site of W along the normal, with 3 S at 2.50 and 2.53 (×2) Å and 1 W at 3.24 Å.", "largest_moments_μB": ["Sc 0.86"], "Bader_charges_e": ["Sc +1.54"], "one_electron_levels_in_the_gap_eV": {"HSE06": ["1.81: up, empty, 53% on Sc, 25% on S, 22% on W", "1.87: up, empty, 36% on Sc, 34% on S, 30% on W", "2.06: up, empty, 37% on Sc, 32% on W, 31% on S", "2.16: up, empty, 37% on S, 36% on W, 27% on Sc", "2.01: down, empty, 35% on W, 33% on S, 33% on Sc", "2.07: down, empty, 37% on W, 33% on S, 30% on Sc", "2.21 (×2): down, empty, 42% on W, 38% on S, 20% on Sc", "2.26: down, empty, 67% on W, 25% on S, 8% on Sc", "2.30: down, empty, 44% on W, 40% on S, 16% on Sc"], "r²SCAN+rVV10 with spin–orbit coupling": ["0.11: filled", "0.90: empty", "1.14: empty", "1.22 (×2): empty", "1.39 (×2): empty", "1.45: empty", "1.50: empty", "1.57: empty"]}, "charge_correction_eV": 3.81, "nearest_atoms": ["Sc 0.00 0.00 3.29", "S 0.00 1.84 1.60", "S -1.62 -0.96 1.60", "S 1.62 -0.96 1.60", "W 0.00 -0.02 0.05"]}, {"charge": 1, "method": "HSE06", "net_spin_μB": 2, "structure": "One Sc lies 1.72 Å beyond the sheet's outer plane of atoms, in line with a site of W along the normal, with 3 S at 2.52 Å and 1 W at 3.29 Å.", "largest_moments_μB": ["Sc 1.30", "S 0.08", "S 0.08", "S 0.08", "W 0.06", "W 0.06", "W 0.06"], "Bader_charges_e": ["Sc +1.27"], "one_electron_levels_in_the_gap_eV": {"HSE06": ["1.41 (×2): up, filled, 62% on Sc, 21% on S, 17% on W", "2.23: up, empty, 46% on W, 34% on S, 20% on Sc"], "r²SCAN+rVV10 with spin–orbit coupling": ["1.09: filled", "1.15: filled", "1.54: empty", "1.65: empty", "1.71: empty"]}, "charge_correction_eV": 1.05, "nearest_atoms": ["Sc 0.00 0.00 3.28", "S 0.00 1.84 1.57", "S -1.59 -0.92 1.57", "S 1.60 -0.92 1.57", "W 0.00 0.00 0.00"], "next_states_found": [{"higher_by_eV": {"HSE06": 0.29}, "net_spin_μB": 2, "structure": "One Sc lies 1.33 Å beyond the sheet's outer plane of atoms, in a hollow, with 3 S at 2.35 Å and 3 W at 3.38 Å."}]}, {"charge": 0, "method": "HSE06", "net_spin_μB": 3, "structure": "One Sc lies 1.76 Å beyond the sheet's outer plane of atoms, in line with a site of W along the normal, with 3 S at 2.53 Å and 1 W at 3.31 Å.", "largest_moments_μB": ["Sc 1.54", "S 0.11", "S 0.11", "S 0.11", "W 0.11", "W 0.10", "W 0.10"], "Bader_charges_e": ["Sc +1.04"], "one_electron_levels_in_the_gap_eV": {"HSE06": ["1.73 (×2): up, filled, 55% on Sc, 24% on S, 21% on W", "1.98: up, filled, 38% on Sc, 32% on S, 30% on W"], "r²SCAN+rVV10 with spin–orbit coupling": ["1.32: filled", "1.39: filled", "1.47: filled"]}, "nearest_atoms": ["Sc 0.00 0.00 3.34", "S 0.00 1.84 1.60", "S -1.59 -0.92 1.60", "S 1.60 -0.92 1.60", "W 0.00 0.00 0.03"], "next_states_found": [{"higher_by_eV": {"HSE06": 0.17}, "net_spin_μB": 1, "structure": "One Sc lies 1.25 Å beyond the sheet's outer plane of atoms, in a hollow, with 3 S at 2.30 (×2) and 2.33 Å and 3 W at 3.28 and 3.33 (×2) Å."}]}, {"charge": -1, "method": "HSE06", "net_spin_μB": 0, "structure": "One Sc lies 1.22 Å beyond the sheet's outer plane of atoms, in a hollow, with 3 S at 2.29 Å and 3 W at 3.29 Å.", "Bader_charges_e": ["Sc +1.48"], "one_electron_levels_in_the_gap_eV": {"HSE06": ["1.70 (×2): filled, 46% on W, 36% on S, 18% on Sc"], "r²SCAN+rVV10 with spin–orbit coupling": ["1.30 (×2): filled", "1.42 (×2): filled"]}, "charge_correction_eV": 0.66, "nearest_atoms": ["Sc 0.00 0.00 2.86", "S 1.76 1.01 1.81", "S -1.76 1.01 1.81", "S 0.00 -2.03 1.80", "W 0.00 1.73 0.07", "W 1.49 -0.87 0.07", "W -1.49 -0.87 0.07"], "next_states_found": [{"higher_by_eV": {"HSE06": 0.3}, "net_spin_μB": 2, "structure": "One Sc lies 1.35 Å beyond the sheet's outer plane of atoms, in a hollow, with 3 S at 2.34 Å and 3 W at 3.35, 3.37 and 3.40 Å."}]}], "lowest_neutral_shapes_of_the_search": [{"method": "r²SCAN+rVV10, roughly, in the small cell", "above_the_lowest_eV": 0.0, "net_spin_μB": 3, "structure": "One Sc lies 1.77 Å beyond the sheet's outer plane of atoms, in line with a site of W along the normal, with 3 S at 2.54 Å and 1 W at 3.33 Å."}, {"method": "r²SCAN+rVV10, roughly, in the small cell", "above_the_lowest_eV": 0.12, "net_spin_μB": 1, "structure": "One Sc lies 1.26 Å beyond the sheet's outer plane of atoms, in a hollow, with 3 S at 2.31 (×2) and 2.33 Å and 3 W at 3.31, 3.33 and 3.36 Å."}, {"method": "r²SCAN+rVV10, roughly, in the small cell", "above_the_lowest_eV": 0.22, "net_spin_μB": 1, "structure": "One Sc lies 1.33 Å beyond the sheet's outer plane of atoms, in line with a site of W along the normal, with 3 S at 2.33 and 2.44 (×2) Å and 1 W at 2.98 Å. Of the host's atoms, these have drawn apart: S–W from 2.41 to 3.21 Å."}, {"method": "r²SCAN+rVV10, roughly, in the small cell", "above_the_lowest_eV": 0.51, "net_spin_μB": 3, "structure": "One Sc lies 1.86 Å beyond the sheet's outer plane of atoms, in a hollow, with 3 S at 2.59 (×2) and 2.62 Å and 3 W at 3.87 and 3.91 (×2) Å."}], "run_times": ["r²SCAN+rVV10 single point in our DFT code (48 atoms): 13 s on 4 vCPUs (AMD EPYC).", "r²SCAN+rVV10 rough relaxations of the search, up to eight in turn, in our DFT code, 18 runs (49 atoms): 190 to 11,320 s each on 4 vCPUs (AMD EPYC, Intel Xeon).", "relaxations with a learned potential, and not DFT (49 atoms): 10 s on one shared H100.", "relaxations with the learned potential PET-MAD, and not DFT (49 atoms): 100 s on 16 vCPUs (AMD EPYC).", "r²SCAN+rVV10 single point in our DFT code, 6 runs (108 to 109 atoms): 21 to 186 s each on 16 vCPUs (AMD EPYC, Intel Xeon).", "r²SCAN+rVV10 relaxation in our DFT code, 13 runs (109 atoms): 49 to 670 s each on 16 vCPUs (AMD EPYC, Intel Xeon).", "HSE06 single point in our DFT code (108 atoms): 15 s on one H200.", "HSE06 relaxation in our DFT code, 9 runs (109 atoms): 13 to 28 s each on one H200.", "HSE06 search for a lower electronic state in our DFT code, 4 runs (109 atoms): 29 to 55 s each on one H200.", "r²SCAN+rVV10 search for a lower electronic state in our DFT code, 4 runs (109 atoms): 160 to 658 s each on 16 vCPUs (AMD EPYC, Intel Xeon).", "screened hybrid single point in our DFT code (108 atoms): 20 s on one H200.", "screened hybrid single point with a search for a lower electronic state in our DFT code, 4 runs (109 atoms): 31 to 119 s each on one H200.", "rev-vdW-DF2 single point in our DFT code (108 atoms): 19 s on 16 vCPUs (AMD EPYC).", "rev-vdW-DF2 relaxation with a search for a lower electronic state in our DFT code, 4 runs (109 atoms): 52 to 508 s each on 16 vCPUs (Intel Xeon).", "r²SCAN+rVV10 spin–orbit single point in our DFT code (108 atoms): 9 s on one H200.", "r²SCAN+rVV10 spin–orbit single point with a search for a lower electronic state in our DFT code, 4 runs (109 atoms): 14 to 54 s each on one H200."]}